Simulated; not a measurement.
{"material": "I4/mmm In(101) on Pmn2₁ AgCu₂PS₄(010)", "family": "metals on semiconductors and insulators", "design": {"substrate": "AgCu2PS4", "film": "In", "fit": 1}, "method": "One abrupt interface between two stoichiometric slabs in vacuum, at 0 K, with the film strained to the substrate. Indices are on the axes of each space group's standard setting. Each crystal was relaxed beforehand in r²SCAN+rVV10 in VASP. The learned potential PET-MAD ranked its faces and endings, and with D3 chose the arrangement, and but for magnetic metals and some other magnets set the film's thinning and inner displacements and each slab's far face, which DFT holds as they are. r²SCAN+rVV10 in our DFT code (PAW, 480 eV, dipole correction) relaxed up to 6 Å on each side of the interface, and the same atoms of each slab alone, for up to three pairs of endings. The values are those of the pair with the highest work of separation less the cost of its two cuts, which is the potential's less what the bare slabs gain in DFT. Band edges are those of the unstrained bulk crystals in HSE06, plus any spin–orbit shift from r²SCAN in VASP, lined up by the atoms' potentials in each slab's middle, and followed to the interface along any field there.", "check_against_measurements": {"summary": "The barriers were compared with published measurements on 249 pairs, whatever face was measured and with a pair's two barriers related by its measured gap, and were 0.45 eV off for electrons and 0.53 for holes (root mean square), with the largest misses on wide gaps. Their differences between two substrates under one metal beat predicting none, though for electrons only narrowly without the gaps of over 5 eV, but those between two metals on one substrate didn't: they were 0.44 eV off against 0.38, though 70% of those measured at 0.2 eV or more had the right sign. The works were compared with those of 62 pairs, mostly from liquid drops on ceramics or glass and then raised by 28% (the median by which the solid metals' calculated surface energies exceed their liquids' measured surface tensions), and were 0.76 J/m² too high on average, most of all on nitrides, SiC and diamond, and their differences were worse than predicting none (1.04 against 0.54 J/m²). The dipole is unchecked. Where two metals' barriers were calculated to differ by 0.65 eV or more, the measured difference was typically a third of that, so a ranking of metals is the calculation's, and may not hold in real contacts. The 25 electron barriers that were calculated at 0.6 eV or less, with 1.5 eV or more for holes, were 0.5 eV too low on average. About a fifth of the library was added after this comparison: most of its magnets, ordered alloys and semimetals, every crystal of over 24 atoms, and those with Pr, Nd or a noble gas. Eleven electron barriers with those metals, seven of them Cr's, were then 0.77 eV off, or 0.43 without Cr on BN, which was 2.2 eV too low. Three more were stopped unfinished.", "properties": {"electron barrier": {"bar": "missed, with an error in a change of substrate of 0.63 eV, against a bar of 0.40 and 1.31 for predicting no change", "least_change_taken_as_resolved": "0.65 eV"}, "hole barrier": {"bar": "missed, with an error in a change of substrate of 0.80 eV, against a bar of 0.40 and 1.71 for predicting no change", "least_change_taken_as_resolved": "0.8 eV"}}, "failed": {"a barrier's change between two metals on one substrate": "an error of 0.44 eV, against a bar of 0.40 and 0.38 for predicting no change", "work of separation": "an error in a change of 1.04 J/m², against a bar of 0.45 and 0.54 for predicting no change"}}, "warnings": ["Nothing tests how far the two crystals would react in time, or whether this interface could be grown. Other faces, endings or oxygen contents can give very different values."], "caution": "Some of these results are doubtful; see the notes after them.", "substrate": {"formula": "AgCu2PS4", "space_group": "Pmn2_1", "face": "(010)", "cells_in_the_ending": 1, "outer_planes_before_relaxing": "Cu₂S₂, PS at 0.8 Å, AgS at 1.2 Å, AgS at 3.0 Å", "on_the_relaxed_bare_face": "each element's outermost atom lies at a depth of 0.0 Å for S, 0.8 Å for Cu, 0.9 Å for P and 1.2 Å for Ag", "hse06_gap_eV": 2.49, "r2scan_rvv10_gap_without_spin_orbit_coupling_eV": 1.58, "spin_orbit_coupling_included": true, "bare_ionisation_energy_eV": 5.96, "bare_electron_affinity_eV": 3.46}, "film": {"formula": "In", "space_group": "I4/mmm", "face": "(101)", "cells_in_the_ending": 1, "outer_planes_before_relaxing": "In, In at 2.7 Å", "note": "The lattice lengths are the unstrained crystal's, and the bare levels the strained film's.", "bare_work_function_eV": 4.04}, "fit": "15 cells of In(101) on 3 of AgCu₂PS₄(010), with [010] along [101], in 139.8 Å² and 219 atoms; the film is strained by −0.1% and −2.0% in the plane and +2.0% along its normal", "values": {"electron_barrier_eV": 1.1, "hole_barrier_eV": 1.4, "work_of_separation_J_per_m2": 0.45, "shortest_distance_across_A": 2.71, "interface_dipole_eV": -0.52}, "standard_errors": {}, "definitions": {"electron_barrier_eV": "The substrate's conduction edge less the Fermi level.", "hole_barrier_eV": "The Fermi level less the substrate's valence edge.", "work_of_separation_J_per_m2": "The energy to part the interface into two relaxed slabs, with the film still strained.", "shortest_distance_across_A": "The shortest distance between an atom of the substrate and one of the film.", "interface_dipole_eV": "How far joining raises the film's levels against the substrate's, from where a common vacuum level puts them."}, "search": ["the learned potential PET-MAD, with D3's dispersion, relaxed 32 placings, and has a work of separation of 0.49 J/m² for this one", "AgCu₂PS₄ ends, before relaxing and in one cell of its face, in Cu₂S₂, PS at 0.8 Å, AgS at 1.2 Å, AgS at 3.0 Å"], "other_endings": [], "bonding": "shortest distance across 2.71 Å (In–Cu, the film's atom first); contacts within 1.17 times their covalent radii and 0.7 Å of both atoms' shortest: In–Cu 7.2 per nm² at 2.71–2.97 Å", "structure": {"cell_A": [[6.148, 7.581, 0.0], [-12.296, 7.581, 0.0], [0.0, 0.0, 44.8]], "symbols": "S S Cu Cu S P Ag S S Ag P S Cu Cu S S S S Cu Cu S P Ag S S Ag P S Cu Cu S S S S Cu Cu S P Ag S S Ag P S Cu Cu S S S S Cu Cu S P Ag S S Ag P S Cu Cu S S S S Cu Cu S P Ag S S Ag P S Cu Cu S S S S Cu Cu S P Ag S S Ag P S Cu Cu S S S S Cu Cu S P Ag S S Ag P S Cu Cu S S S S Cu Cu S P Ag S S Ag P S Cu Cu S S S S Cu Cu S P Ag S S Ag P S Cu Cu S S In In In In In In In In In In In In In In In In In In In In In In In In In In In In In In In In In In In In In In In In In In In In In In In In In In In In In In In In In In In In In In In In In In In In In In In In In In In", "substrate_atoms": 144, "positions_from_the_learned_potential_A": [[-0.81, 9.71, 7.26], [-6.96, 5.48, 7.27], [-2.88, 9.57, 8.06], [-9.03, 5.6, 8.06], [-4.13, 11.38, 7.76], [-0.05, 11.38, 8.16], [-6.21, 7.6, 8.5], [-3.68, 7.59, 8.68], [-0.53, 11.37, 10.23], [-3.07, 11.38, 10.23], [-3.1, 7.58, 10.68], [-1.04, 7.58, 10.87], [-6.14, 9.52, 11.4], [-6.14, 13.23, 11.4], [-3.87, 9.28, 11.57], [-3.87, 13.47, 11.57], [-0.79, 9.7, 13.56], [-6.93, 5.47, 13.56], [-3.04, 9.46, 13.71], [-9.19, 5.71, 13.71], [-4.11, 11.37, 14.3], [-0.02, 11.37, 14.51], [-6.14, 7.58, 14.75], [-3.64, 7.58, 14.86], [-0.56, 11.37, 16.51], [-3.06, 11.37, 16.61], [-3.1, 7.58, 16.86], [-1.04, 7.58, 17.06], [-6.12, 9.5, 17.66], [-6.12, 13.25, 17.66], [-3.86, 9.26, 17.8], [-3.86, 13.49, 17.8], [-0.76, 9.66, 19.83], [-6.93, 5.46, 19.81], [-3.03, 9.49, 19.9], [-9.2, 5.68, 19.93], [-4.07, 11.37, 20.62], [-0.0, 11.36, 20.71], [-6.06, 7.51, 21.06], [-3.54, 7.6, 21.05], [-0.57, 11.38, 22.75], [-3.06, 11.48, 22.95], [-3.1, 7.63, 23.06], [-1.02, 7.58, 23.51], [-6.08, 9.57, 23.96], [-6.17, 13.32, 24.11], [-3.83, 9.29, 24.04], [-3.88, 13.58, 24.08], [-6.96, 9.71, 7.26], [-6.96, 13.06, 7.27], [-9.03, 9.57, 8.06], [3.26, 5.6, 8.06], [2.01, 3.8, 7.76], [-6.2, 11.38, 8.16], [6.08, 7.6, 8.5], [-9.83, 7.59, 8.68], [-6.68, 11.37, 10.23], [3.07, 3.79, 10.23], [-9.24, 7.58, 10.68], [-7.18, 7.58, 10.87], [0.01, 1.93, 11.4], [0.01, 5.64, 11.4], [-10.02, 9.28, 11.57], [2.28, 5.89, 11.57], [-6.93, 9.7, 13.56], [-6.93, 13.05, 13.56], [-9.19, 9.46, 13.71], [3.1, 5.71, 13.71], [2.03, 3.79, 14.3], [-6.17, 11.37, 14.51], [-12.28, 7.58, 14.75], [-9.79, 7.58, 14.86], [-6.71, 11.37, 16.51], [-9.21, 11.37, 16.61], [-9.25, 7.58, 16.86], [-7.19, 7.58, 17.06], [0.03, 1.92, 17.66], [0.03, 5.67, 17.66], [-10.01, 9.26, 17.8], [2.29, 5.91, 17.8], [-6.89, 9.67, 19.86], [-6.92, 13.03, 19.81], [-9.15, 9.47, 19.9], [3.12, 5.68, 19.91], [2.1, 3.78, 20.59], [-6.14, 11.37, 20.77], [-12.2, 7.58, 20.9], [-9.71, 7.59, 21.06], [-6.7, 11.45, 22.82], [3.1, 3.91, 22.92], [-9.27, 7.66, 23.08], [-7.17, 7.67, 23.38], [-0.02, 1.93, 24.33], [0.19, 5.71, 23.5], [-10.0, 9.33, 24.03], [2.32, 6.05, 24.07], [-0.81, 2.13, 7.26], [-0.81, 5.48, 7.27], [-2.88, 1.99, 8.06], [-2.89, 5.6, 8.06], [-4.13, 3.8, 7.76], [-0.05, 3.8, 8.16], [-0.06, 7.6, 8.5], [2.46, 7.59, 8.68], [-0.53, 3.79, 10.23], [-3.07, 3.79, 10.23], [3.05, 7.58, 10.68], [5.11, 7.58, 10.87], [0.01, 9.52, 11.4], [-6.14, 5.64, 11.4], [2.28, 9.28, 11.57], [-3.87, 5.89, 11.57], [-0.79, 2.12, 13.56], [-0.79, 5.47, 13.56], [3.1, 9.46, 13.71], [-3.04, 5.71, 13.71], [-4.11, 3.79, 14.3], [-0.02, 3.79, 14.51], [0.01, 7.58, 14.75], [2.51, 7.58, 14.86], [-0.56, 3.79, 16.51], [-3.06, 3.79, 16.61], [3.05, 7.58, 16.86], [5.11, 7.58, 17.06], [0.03, 9.5, 17.66], [-6.12, 5.67, 17.66], [2.29, 9.26, 17.8], [-3.86, 5.91, 17.8], [-0.77, 2.13, 19.8], [-0.73, 5.49, 19.85], [-3.03, 1.89, 19.9], [-3.0, 5.69, 19.93], [-4.09, 3.79, 20.52], [0.03, 3.78, 20.74], [0.07, 7.58, 21.17], [2.59, 7.59, 21.04], [-0.51, 3.73, 22.79], [-2.98, 4.0, 22.77], [3.12, 7.67, 23.02], [5.21, 7.66, 23.27], [0.17, 9.44, 23.63], [-6.04, 5.77, 23.54], [2.38, 9.38, 23.91], [-3.87, 5.98, 24.04], [-4.45, 9.53, 37.54], [-4.71, 7.65, 34.82], [-6.2, 8.82, 32.14], [-4.43, 9.46, 29.49], [-3.07, 10.78, 26.92], [-7.73, 10.04, 37.54], [-7.99, 8.16, 34.82], [-9.48, 9.33, 32.14], [-7.65, 9.95, 29.43], [-5.93, 11.4, 26.08], [0.06, 5.99, 37.54], [-0.21, 4.11, 34.82], [-1.7, 5.28, 32.14], [0.27, 5.95, 29.48], [1.99, 7.13, 26.85], [-3.22, 6.5, 37.54], [-3.49, 4.62, 34.82], [-4.97, 5.79, 32.14], [-3.25, 6.24, 29.55], [-1.28, 6.47, 26.8], [-6.5, 7.0, 37.54], [-6.76, 5.12, 34.82], [-8.25, 6.29, 32.14], [-6.43, 6.94, 29.21], [-4.12, 7.71, 26.69], [-9.78, 7.51, 37.54], [-3.9, 13.21, 34.82], [-5.38, 14.38, 32.14], [-9.77, 7.46, 29.58], [-7.12, 8.63, 26.46], [1.29, 2.96, 37.54], [-11.27, 8.66, 34.82], [-0.47, 2.25, 32.14], [1.39, 2.91, 29.36], [-9.07, 11.3, 26.87], [-1.99, 3.47, 37.54], [-2.26, 1.58, 34.82], [-3.74, 2.76, 32.14], [-1.68, 3.38, 29.39], [0.3, 4.05, 26.05], [-5.27, 3.97, 37.54], [0.61, 9.67, 34.82], [-0.88, 10.84, 32.14], [-5.54, 3.82, 29.36], [-3.57, 4.26, 27.05], [-2.4, 12.06, 37.54], [-2.67, 10.18, 34.82], [-4.15, 11.35, 32.14], [-2.39, 12.1, 29.58], [-6.43, 4.86, 26.16], [-5.68, 12.56, 37.54], [-5.94, 10.68, 34.82], [-7.43, 11.85, 32.14], [-5.61, 12.45, 29.12], [-9.05, 6.33, 26.72], [5.39, 8.01, 37.54], [-7.17, 13.72, 34.82], [3.63, 7.3, 32.14], [5.44, 7.9, 29.42], [-11.1, 8.58, 26.8], [2.11, 8.52, 37.54], [1.84, 6.64, 34.82], [0.35, 7.81, 32.14], [2.19, 8.71, 29.5], [-2.01, 1.86, 26.23], [-1.17, 9.03, 37.54], [-1.44, 7.14, 34.82], [-2.92, 8.32, 32.14], [-1.25, 8.77, 29.39], [-0.27, 9.36, 26.44], [3.34, 5.49, 37.54], [-9.22, 11.19, 34.82], [1.58, 4.78, 32.14], [3.44, 5.49, 29.46], [5.01, 6.46, 26.55]], "relaxed_positions_A": [[-0.81, 9.71, 7.26], [-6.96, 5.48, 7.27], [-2.88, 9.57, 8.06], [-9.03, 5.6, 8.06], [-4.13, 11.38, 7.76], [-0.05, 11.38, 8.16], [-6.21, 7.6, 8.5], [-3.68, 7.59, 8.68], [-0.53, 11.37, 10.23], [-3.07, 11.38, 10.23], [-3.1, 7.58, 10.68], [-1.04, 7.58, 10.87], [-6.14, 9.52, 11.4], [-6.14, 13.23, 11.4], [-3.87, 9.28, 11.57], [-3.87, 13.47, 11.57], [-0.79, 9.7, 13.56], [-6.93, 5.47, 13.56], [-3.04, 9.46, 13.71], [-9.19, 5.71, 13.71], [-4.11, 11.37, 14.3], [-0.02, 11.37, 14.51], [-6.14, 7.58, 14.75], [-3.64, 7.58, 14.86], [-0.56, 11.37, 16.51], [-3.06, 11.37, 16.61], [-3.1, 7.58, 16.86], [-1.04, 7.58, 17.06], [-6.12, 9.5, 17.66], [-6.12, 13.25, 17.66], [-3.86, 9.26, 17.8], [-3.86, 13.49, 17.8], [-0.75, 9.67, 19.82], [-6.91, 5.48, 19.81], [-3.01, 9.5, 19.92], [-9.17, 5.69, 19.94], [-4.08, 11.38, 20.58], [-0.0, 11.37, 20.74], [-6.08, 7.56, 21.06], [-3.57, 7.6, 21.02], [-0.55, 11.4, 22.78], [-3.06, 11.48, 22.91], [-3.1, 7.63, 23.04], [-1.02, 7.63, 23.41], [-6.11, 9.58, 24.09], [-6.16, 13.35, 24.17], [-3.83, 9.3, 24.01], [-3.87, 13.57, 24.07], [-6.96, 9.71, 7.26], [-6.96, 13.06, 7.27], [-9.03, 9.57, 8.06], [3.26, 5.6, 8.06], [2.01, 3.8, 7.76], [-6.2, 11.38, 8.16], [6.08, 7.6, 8.5], [-9.83, 7.59, 8.68], [-6.68, 11.37, 10.23], [3.07, 3.79, 10.23], [-9.24, 7.58, 10.68], [-7.18, 7.58, 10.87], [0.01, 1.93, 11.4], [0.01, 5.64, 11.4], [-10.02, 9.28, 11.57], [2.28, 5.89, 11.57], [-6.93, 9.7, 13.56], [-6.93, 13.05, 13.56], [-9.19, 9.46, 13.71], [3.1, 5.71, 13.71], [2.03, 3.79, 14.3], [-6.17, 11.37, 14.51], [-12.28, 7.58, 14.75], [-9.79, 7.58, 14.86], [-6.71, 11.37, 16.51], [-9.21, 11.37, 16.61], [-9.25, 7.58, 16.86], [-7.19, 7.58, 17.06], [0.03, 1.92, 17.66], [0.03, 5.67, 17.66], [-10.01, 9.26, 17.8], [2.29, 5.91, 17.8], [-6.9, 9.69, 19.83], [-6.91, 13.06, 19.81], [-9.15, 9.48, 19.93], [3.13, 5.68, 19.93], [2.07, 3.79, 20.57], [-6.15, 11.38, 20.78], [-12.23, 7.57, 20.99], [-9.73, 7.59, 21.06], [-6.65, 11.45, 22.83], [3.16, 3.88, 22.88], [-9.27, 7.66, 23.08], [-7.17, 7.69, 23.36], [-0.01, 1.92, 24.36], [0.13, 5.74, 23.6], [-10.0, 9.34, 24.0], [2.32, 6.0, 24.03], [-0.81, 2.13, 7.26], [-0.81, 5.48, 7.27], [-2.88, 1.99, 8.06], [-2.89, 5.6, 8.06], [-4.13, 3.8, 7.76], [-0.05, 3.8, 8.16], [-0.06, 7.6, 8.5], [2.46, 7.59, 8.68], [-0.53, 3.79, 10.23], [-3.07, 3.79, 10.23], [3.05, 7.58, 10.68], [5.11, 7.58, 10.87], [0.01, 9.52, 11.4], [-6.14, 5.64, 11.4], [2.28, 9.28, 11.57], [-3.87, 5.89, 11.57], [-0.79, 2.12, 13.56], [-0.79, 5.47, 13.56], [3.1, 9.46, 13.71], [-3.04, 5.71, 13.71], [-4.11, 3.79, 14.3], [-0.02, 3.79, 14.51], [0.01, 7.58, 14.75], [2.51, 7.58, 14.86], [-0.56, 3.79, 16.51], [-3.06, 3.79, 16.61], [3.05, 7.58, 16.86], [5.11, 7.58, 17.06], [0.03, 9.5, 17.66], [-6.12, 5.67, 17.66], [2.29, 9.26, 17.8], [-3.86, 5.91, 17.8], [-0.76, 2.11, 19.81], [-0.75, 5.49, 19.82], [-3.01, 1.91, 19.92], [-3.0, 5.69, 19.93], [-4.08, 3.8, 20.55], [0.01, 3.79, 20.76], [0.07, 7.57, 21.11], [2.58, 7.6, 21.03], [-0.51, 3.74, 22.79], [-2.99, 3.94, 22.84], [3.09, 7.65, 23.04], [5.18, 7.66, 23.31], [0.12, 9.52, 23.84], [-6.06, 5.79, 23.67], [2.36, 9.35, 23.96], [-3.86, 5.98, 24.03], [-4.48, 9.45, 37.59], [-4.75, 7.57, 34.86], [-6.24, 8.74, 32.19], [-4.45, 9.45, 29.55], [-3.02, 10.83, 26.95], [-7.76, 9.95, 37.59], [-8.03, 8.07, 34.86], [-9.52, 9.24, 32.19], [-7.68, 9.88, 29.51], [-5.83, 11.45, 26.09], [0.03, 5.91, 37.59], [-0.24, 4.03, 34.86], [-1.73, 5.2, 32.19], [0.18, 5.85, 29.53], [1.95, 7.09, 26.89], [-3.25, 6.42, 37.59], [-3.52, 4.53, 34.86], [-5.01, 5.7, 32.19], [-3.23, 6.29, 29.6], [-1.33, 6.49, 26.87], [-6.53, 6.92, 37.59], [-6.8, 5.04, 34.86], [-8.29, 6.21, 32.19], [-6.47, 6.89, 29.35], [-4.15, 7.79, 26.72], [-9.81, 7.43, 37.59], [-3.93, 13.13, 34.86], [-5.42, 14.3, 32.19], [-9.85, 7.41, 29.67], [-7.17, 8.75, 26.52], [1.26, 2.88, 37.59], [-11.3, 8.58, 34.86], [-0.5, 2.17, 32.19], [1.28, 2.87, 29.38], [-9.07, 11.32, 26.92], [-2.02, 3.38, 37.59], [-2.29, 1.5, 34.86], [-3.78, 2.67, 32.19], [-1.83, 3.31, 29.44], [0.29, 4.08, 26.06], [-5.3, 3.89, 37.59], [0.58, 9.59, 34.86], [-0.91, 10.76, 32.19], [-5.51, 3.84, 29.33], [-3.48, 4.29, 26.97], [-2.43, 11.97, 37.59], [-2.7, 10.09, 34.86], [-4.19, 11.26, 32.19], [-2.43, 12.04, 29.64], [-6.37, 4.76, 26.17], [-5.71, 12.48, 37.59], [-5.98, 10.6, 34.86], [-7.47, 11.77, 32.19], [-5.71, 12.4, 29.14], [-8.96, 6.35, 26.79], [5.36, 7.93, 37.59], [-7.21, 13.63, 34.86], [3.6, 7.22, 32.19], [5.39, 7.89, 29.49], [-11.07, 8.55, 26.82], [2.08, 8.44, 37.59], [1.81, 6.56, 34.86], [0.32, 7.73, 32.19], [2.12, 8.61, 29.57], [-1.97, 1.79, 26.33], [-1.2, 8.94, 37.59], [-1.47, 7.06, 34.86], [-2.96, 8.23, 32.19], [-1.2, 8.84, 29.49], [-0.37, 9.32, 26.5], [3.31, 5.4, 37.59], [-9.26, 11.1, 34.86], [1.55, 4.69, 32.19], [3.37, 5.44, 29.58], [5.0, 6.39, 26.64]], "largest_force_eV_per_A": 0.04}, "notes_on_the_results": {"known_limit": "Against measurements of liquid metals on crystals with a gap, this method's works of separation did worse than predicting no change. They are those of ideal, clean faces, and can be many times the measured ones, above all on diamond, SiC and nitrides. ", "warnings": ["The joined cell has rearranged, moving an atom of In in In by 1.4 Å, and another search could end elsewhere.", "The calculated cell of In differs in shape from its measured one by over 5%, so the fit and the strains may not be the real crystal's."]}, "run_times": ["structure search with the learned potential PET-MAD and D3 (219 atoms): 609 s on 16 vCPUs (AMD EPYC).", "r²SCAN+rVV10 potentials and edges of a bulk crystal in our DFT code (16 atoms): 9 s on 16 vCPUs (AMD EPYC).", "HSE06 band edges of a bulk crystal in our DFT code (16 atoms): 15 s on 16 vCPUs (AMD EPYC).", "r²SCAN+rVV10 relaxation of a slab in our DFT code, 3 runs (75 to 219 atoms): 35 to 952 s each on 16 vCPUs (AMD EPYC).", "r²SCAN+rVV10 single point of a slab in our DFT code (219 atoms): 503 s on 60 vCPUs (Intel Xeon).", "r²SCAN+rVV10 single point of a slab in our DFT code, 2 runs (75 to 144 atoms): 32 to 227 s each on 16 vCPUs (AMD EPYC, Intel Xeon)."]}